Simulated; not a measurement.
{"formula": "CoNiIr2", "space_group": "I-4m2", "property": "plasma frequency and Fermi velocity", "method": {"name": "r²SCAN", "program": "Our DFT code and BoltzTraP2 26.3.1", "known_error": "In our tests on 28 metals, its plasma frequencies missed the measured ones by 13% in the median and were mostly too high, most of all in the magnets Fe and FeSn, at 1.7 and 2.6 times the measured."}, "notes": ["BoltzTraP2 interpolated the bands from 1667 irreducible k-points. The sums over the Fermi surface are at 300 K, without spin–orbit coupling, averaged over magnetic domains. The plasma frequency is Drude's, unscreened. All electrons are taken to have one mean free path λ, which isn't calculated. Correlations that make electrons heavier are left out.", "These are the figures of the magnetic order that is given, and can change much with that order.", "The remaining notes are on the crystal's structure and ground state.", "r²SCAN puts the magnetic metals Cr, Fe and Co too low in energy beside many of their compounds, so one that has been made can seem unstable, most of all where that element is among its competing phases.", "r²SCAN can give a metal moments that are too large, or that the real one lacks, and can choose the wrong order."], "structure": {"cell": {"a": 3.661, "c": 7.478}, "sites": [["Co", "2a", 0, 0, 0], ["Ni", "2c", 0, 0.5, 0.25], ["Ir", "2b", 0, 0, 0.5], ["Ir", "2d", 0, 0.5, 0.75]], "relaxed_in": "r²SCAN", "starting_structure": "a calculated one from the Alexandria database"}, "values": {"plasma_frequency_eV": 3.27, "rms_fermi_velocity_1e5_m_per_s": 2.74, "resistivity_times_mean_free_path_1e-16_ohm_m2": 13.6, "lowest_plasma_frequency_eV": 3.02, "highest_plasma_frequency_eV": 3.39, "resistivity_times_mean_free_path_along_best_axis_1e-16_ohm_m2": 13.1, "resistivity_times_mean_free_path_along_worst_axis_1e-16_ohm_m2": 14.7}, "ground_state": {"method": "r²SCAN", "program": "our DFT code", "energy_above_hull_meV_per_atom": 35, "magnetic_order": "antiferromagnetic"}, "repeats": [{"of": "a sum over the Fermi surface", "report": ["Fermi surface at 300 K, on the structure that our DFT code relaxed, by BoltzTraP2 on VASP's bands in r²SCAN without spin–orbit coupling, averaged over magnetic domains.", "The plasma frequency is 3.40 eV in the ab plane and 3.04 along c, with a root mean square of 3.29. The root-mean-square velocity is 2.76 × 10⁵ m/s. On its own k-mesh and at 300 K, this sum has 0.68 states per eV and atom at the Fermi level.", "With one mean free path for all electrons, the resistivity times that path is 13.2 × 10⁻¹⁶ Ω m² in the ab plane and 14.6 along c, with a harmonic mean of 13.6.", "Each run chooses its own uniform k-mesh, which here has 6,468 points, so part of any difference from another run may be the mesh's."], "run_times": {"this_calculation": ["BoltzTraP2, band interpolation and Boltzmann transport, 3 runs (8 atoms, 16 bands): from 5 s (216 irreducible k-points) to 19 s (1,667 irreducible k-points) on 4 vCPUs (AMD EPYC), summing to 30 s."]}}], "notes_on_the_results": {"notes": ["The plasma frequency is 3.39 eV in the ab plane and 3.02 along c, with a root mean square of 3.27. On their own k-mesh, these sums have 0.69 states per eV and atom at the Fermi level.", "The resistivity times λ is 13.1 × 10⁻¹⁶ Ω m² in the ab plane and 14.7 along c, with a harmonic mean of 13.6."]}, "run_times": {"this_property": ["Our DFT code, r²SCAN single point with band energies, 7 runs (8 atoms, 882 k-points, spin-polarised): from 23 s (bands at 216 k-points) to 63 s (bands at 614 k-points) on 16 vCPUs (AMD EPYC), summing to 5.2 min.", "BoltzTraP2, band interpolation and Boltzmann transport, 3 runs (8 atoms, 16 bands): from 6 s (216 irreducible k-points) to 16 s (1,667 irreducible k-points) on 4 vCPUs (AMD EPYC), summing to 28 s.", "Together these used 86 vCPU-minutes."]}}